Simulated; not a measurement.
{"formula": "Ag2Au3", "space_group": "C2/m", "property": "electric field gradients and quadrupole couplings", "method": {"name": "r²SCAN", "program": "our DFT code", "known_error": "These runs use's own PAW data, which differ from the ground state's."}, "notes": ["The gradients are for atoms at rest. Vzz is the tensor's principal value of largest size. A coupling is the size of eQVzz/h, for the isotope's tabulated quadrupole moment Q (Stone, IAEA, INDC(NDS)-0833, 2021). A site's number counts its element's sites in the structure's order.", "Spin–orbit coupling is left out, which can move the gradients at and beside Au. In our tests it moved some heavy elements' by next to nothing, and Bi's in Bi₂Se₃ by over half."], "caution": "Some of these results are doubtful; see the notes after them.", "values": {"sites": {"Ag": {"Vzz_1e21_V_per_m2": -2.2, "asymmetry": 0.97}, "Au1": {"Vzz_1e21_V_per_m2": 6.72, "asymmetry": 0.14, "Vzz_axis": "at 40° to its shortest bond (to Ag)", "isotope": "197Au", "quadrupole_coupling_size_MHz": 88.8, "highest_NQR_line_MHz": 44.6}, "Au2": {"Vzz_1e21_V_per_m2": -2.2, "asymmetry": 0.34, "Vzz_axis": "along b (towards a neighbouring Au)", "isotope": "197Au", "quadrupole_coupling_size_MHz": 29.1, "highest_NQR_line_MHz": 14.8}}}, "structure": {"cell": {"a": 9.639, "b": 2.907, "c": 7.122, "beta": 119.21}, "sites": [["Ag", "4i", 0.1991, 0, 0.7986], ["Au", "2a", 0, 0, 0], ["Au", "4i", 0.401, 0, 0.6024]], "relaxed_in": "r²SCAN", "starting_structure": "a calculated one from the Alexandria database"}, "ground_state": {"method": "r²SCAN", "program": "our DFT code", "energy_above_hull_meV_per_atom": 10, "magnetic_order": "none"}, "repeats": [{"of": "a calculation of field gradients", "report": ["Electric field gradients at Au, by VASP in r²SCAN, for the crystal at rest. Vzz is the tensor's principal value of largest size, in 10²¹ V/m², and η its asymmetry. C_Q is the size of eQVzz/h, for ¹⁹⁷Au, which has spin 3/2 and Q = +547 mb. Every atom is held where it was in our DFT code's calculation of the field gradients.", "Au1: Vzz = +6.89 at 40° to its shortest bond (to Ag) and η = 0.18, so ¹⁹⁷Au has C_Q = 91.2 MHz and its NQR line at 45.8 MHz.", "Au2: Vzz = −2.46 along b (towards a neighbouring Au) and η = 0.34, so ¹⁹⁷Au has C_Q = 32.5 MHz and its NQR line at 16.6 MHz. A coarser mesh of k-points changes it by 9%.", "Of these sites Au1 counts, since its gradient is the largest.", "Vzz at other sites: Ag −2.03 (with η = 0.99, so of unsure sign).", "Spin–orbit coupling is left out, which can move the gradients at and beside Au.", "The number of sites follows from the structure, which the repeat holds, so it isn't checked.", "In our repeats of about 150 crystals, VASP's gradients of over 10²¹ V/m² at Os to Hg differed in size from those of our DFT code by a median 19%, and were the larger four times in five."]}], "notes_on_the_results": {"notes": ["At Au2, a coarser mesh of k-points changes the gradient by 11%.", "By Löwdin's projections in our DFT code, Au1's d orbitals hold 9.79 electrons, and dxy + dx²−y² − (dxz + dyz)/2 − dz² is −0.01, with z along the axis of Vzz; Au2's d orbitals hold 9.79 electrons, and dxy + dx²−y² − (dxz + dyz)/2 − dz² is +0.01, with z along the axis of Vzz. These counts move charge from anions to cations, so they compare only between sites with like neighbours, and to about 0.03 electron. A positive imbalance makes Vzz more positive, but uneven p orbitals, which aren't counted, often outweigh it.", "The gradient at Au1 and Au2 is less sure than the known error says. Those of linear gold(I) were 11 to 38% too small, and those of square-planar gold(III) up to 1.9 mm/s off, most of all where the measured one is near zero.", "At Ag, a coarser mesh of k-points may change the gradient by up to a quarter, or by 0.04 × 10²¹ V/m² where it is small.", "Where the asymmetry is near 1, Vzz's sign and axis say little.", "The remaining notes are on the crystal's structure and ground state.", "Another structure of this formula, one from OQMD in space group P4/m, lies 10 meV per atom below the crystal."]}, "run_times": {"this_property": ["Our DFT code, r²SCAN single point with electric field gradients (5 atoms, 4,800 k-points): 27 s on 16 vCPUs (Intel Xeon).", "Our DFT code, r²SCAN single point with electric field gradients on a coarser k-mesh as a check (5 atoms, 2,304 k-points): 78 s on 4 vCPUs (Intel Xeon).", "Our DFT code, r²SCAN single point (5 atoms, 1,080 k-points): 23 s on 4 vCPUs (Intel Xeon).", "Together these used 14 vCPU-minutes."]}}